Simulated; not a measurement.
{"formula": "CuTi3Sn2(PO4)6", "space_group": "P1", "property": "orbital make-up of the electronic states", "method": {"name": "r²SCAN+U (U = 3 eV on Cu and 1.4 eV on Ti), with Löwdin's projections of the states", "program": "our DFT code", "known_error": "In our tests on eleven compounds of Cr to Ni, VASP's U, which acts on other orbitals than our DFT code's, gave the d states 1 to 9 points more of the valence edge, in one made the lowest empty state another band's, and moved the d states' centre up by up to 0.4 eV and the anion's p down by up to 0.6 in the five where those were compared, while another choice of orbitals often changes a share by 10 to 60% of itself."}, "notes": ["Our DFT code projects the states on free atoms' orbitals, made orthogonal by Löwdin's method, and our own script averages over energy, so counts and shares are approximate.", "A shell's centre is the mean energy of the middle 80% of its filled states, over all its element's atoms, and its marks are the means around their 10% and 90% points. Its count includes its share of the bonds, so a formally empty shell has one too.", "What a shell has below the lowest energy that is counted, as in the 2s bands of N, O and F, is left out, so its count can be short.", "Energies are from the valence-band top, and states are counted down to −12 eV, or −17 for Sn 5s. A shell may have gaps between its marks, so its centre is a mean and needn't be a level. Weight in a distant band can pull a mark far out, and the centre too.", "The U lowers the filled states of the shell that it acts on and raises the empty ones, so these figures depend on its size.", "The shares of the highest filled and the lowest empty state are means over any states that are degenerate with them. Those within 0.3 eV can differ, since a flatter band nearby can outweigh that state.", "The rest of the states lies in shells that aren't named, such as most elements' outer s, or in no orbital, as between the atoms. Most metals' empty p shells aren't projected on, so their neighbours' counts and shares take in part of that weight.", "These states are calculated without spin–orbit coupling, which would split Sn 5p.", "The remaining notes are on the crystal's structure and ground state.", "In our tests on ten oxides and oxychlorides of divalent Cu, the gap in r²SCAN with a U missed measured ones by 0.4 eV on average, and was from 1.0 too narrow to 0.4 too wide.", "r²SCAN+U can choose the wrong magnetic order, or give one to a crystal that really has none.", "With a U, an order of the d orbitals can distort a crystal far more than it really does."], "caution": "The crystal's structure or ground state is in some doubt; see the notes after the results.", "structure": {"cell": {"a": 8.285, "b": 8.362, "c": 9.075, "alpha": 62.86, "beta": 63.93, "gamma": 60.35}, "sites": [["Cu", "1a", 0, 0, 0], ["Ti", "1a", 0.3234, 0.3017, 0.0754], ["Ti", "1a", 0.5316, 0.5096, 0.4563], ["Ti", "1a", 0.8351, 0.8094, 0.5497], ["Sn", "1a", 0.1453, 0.1265, 0.6], ["Sn", "1a", 0.708, 0.6644, 0.9674], ["P", "1a", 0.1435, 0.4104, 0.7645], ["P", "1a", 0.2131, 0.905, 0.2625], ["P", "1a", 0.4363, 0.685, 0.7637], ["P", "1a", 0.6395, 0.2029, 0.2625], ["P", "1a", 0.7064, 0.1154, 0.7745], ["P", "1a", 0.9276, 0.6151, 0.2586], ["O", "1a", 0.047, 0.8838, 0.4348], ["O", "1a", 0.1322, 0.4662, 0.2142], ["O", "1a", 0.1558, 0.4138, 0.9253], ["O", "1a", 0.157, 0.2115, 0.7852], ["O", "1a", 0.1867, 0.872, 0.1253], ["O", "1a", 0.2137, 0.1064, 0.2112], ["O", "1a", 0.2369, 0.8493, 0.7831], ["O", "1a", 0.2911, 0.4734, 0.6021], ["O", "1a", 0.4033, 0.7537, 0.3046], ["O", "1a", 0.4376, 0.5051, 0.9195], ["O", "1a", 0.4921, 0.19, 0.2134], ["O", "1a", 0.4986, 0.6486, 0.5935], ["O", "1a", 0.5273, 0.1332, 0.9269], ["O", "1a", 0.5442, 0.3838, 0.318], ["O", "1a", 0.5892, 0.7533, 0.7483], ["O", "1a", 0.6713, 0.2672, 0.6057], ["O", "1a", 0.6723, 0.0254, 0.4282], ["O", "1a", 0.7797, 0.9147, 0.7508], ["O", "1a", 0.7813, 0.5222, 0.3161], ["O", "1a", 0.8225, 0.2057, 0.1195], ["O", "1a", 0.8725, 0.1241, 0.8056], ["O", "1a", 0.8852, 0.7961, 0.1095], ["O", "1a", 0.9086, 0.6545, 0.4199], ["O", "1a", 0.9402, 0.5635, 0.7427]], "relaxed_in": "r²SCAN+U (U = 3 eV on Cu and 1.4 eV on Ti)", "starting_structure": "a calculated one from the Materials Project"}, "values": {"filled_shells": {"Cu 3d": {"electrons_per_atom": 9.1, "centre_eV": -3.24, "lower_mark_eV": -5.5, "upper_mark_eV": -1.1}, "Ti 3d": {"electrons_per_atom": 1.9, "centre_eV": -4.36, "lower_mark_eV": -7.6, "upper_mark_eV": -1.6}, "Sn 5s": {"electrons_per_atom": 1.8, "centre_eV": -2.99, "lower_mark_eV": -7.9, "upper_mark_eV": -0.2}, "Sn 5p": {"electrons_per_atom": 0.9, "centre_eV": -3.07, "lower_mark_eV": -7.1, "upper_mark_eV": -0.2}, "P 3p": {"electrons_per_atom": 1.0, "centre_eV": -5.57, "lower_mark_eV": -6.9, "upper_mark_eV": -2.7}, "O 2p": {"electrons_per_atom": 5.0, "centre_eV": -3.34, "lower_mark_eV": -6.9, "upper_mark_eV": -0.9}}, "shares_within_0.3_eV_of_the_valence_band_top_percent": {"O 2p": 59, "Sn 5s": 21, "Cu 3d": 10, "Sn 5p": 7, "Ti 3d": 1, "P 3p": 1, "the rest": 2}, "shares_within_0.3_eV_of_the_conduction_band_bottom_percent": {"Cu 3d": 73, "O 2p": 16, "Ti 3d": 3, "P 3p": 1, "Sn 5p": 1, "the rest": 5}, "shares_of_the_highest_filled_state_percent": {"O 2p": 62, "Cu 3d": 26, "Sn 5s": 7, "Sn 5p": 1, "Ti 3d": 1, "P 3p": 1, "the rest": 2}, "shares_of_the_lowest_empty_state_percent": {"Cu 3d": 72, "O 2p": 14, "Ti 3d": 6, "P 3p": 1, "Sn 5p": 1, "the rest": 6}, "other_spins_edge_below_the_valence_band_top_eV": 0.18, "other_spins_edge_above_the_conduction_band_bottom_eV": 0.62, "top_and_bottom_have_opposite_spins": false}, "ground_state": {"method": "r²SCAN+U", "program": "our DFT code", "energy_above_hull_meV_per_atom": 39, "magnetic_order": "ferromagnetic", "kind_of_order_is_decided_in_this_method": false}, "notes_on_the_results": {"notes": ["The remaining notes are on the crystal's structure and ground state.", "The crystal's relaxation began in space group R3 with 36 atoms in the primitive cell, and didn't keep that symmetry.", "The lowest calculated mixture of competing phases rests on the fitted energy of Cu, with which that metal's compounds are usually off by 0.1 eV for each of its atoms, and seldom by over 0.3. Alloys and other metal-rich compounds of Cu are left out in r²SCAN+U, and one of them might lower the mixture.", "The magnetic order is undecided, since the lowest states are too close to rank with confidence. The spins lie 8.3 Å or more apart and hardly couple, so they would be paramagnetic at all but the lowest temperatures.", "The gap depends on the order: in r²SCAN+U and on the same k-points, another state, with opposed spins and no net moment, has a gap that is 0.05 eV wider.", "The electrons with a U may settle in several states, and this is the lowest that a search found in this cell."]}, "run_times": {"this_property": ["Our DFT code, r²SCAN+U single point with density of states (36 atoms, 4×4×4 k-mesh, 448-point k-mesh for the density of states, spin-polarised): 10 min on 16 vCPUs (AMD EPYC)."]}}